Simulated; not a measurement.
{"material": "amorphous Y₀.₇La₀.₃O₁.₅ on 4H-SiC", "family": "amorphous insulators on GaN and silicon carbide", "design": {"channel": "4H-SiC", "host": "Y", "guest": "La", "share": 0.3, "nitrogen": 0}, "what": "one cell of amorphous Y₀.₇La₀.₃O₁.₅", "formula": "La12Y28O60", "method": "Quenched from the melt with the learned potential PET-MAD, which also gave the vibrations, and relaxed with its cell in r²SCAN (our DFT code). The gap with vibrations is from one snapshot, so its difference from the gap at rest is noisy. A gap is at Γ. It passes over one filled level for every 20 anions, and up to as many empty ones that are spread over fewer than ten atoms. The optical permittivity is from r²SCAN in VASP.", "check_against_measurements": {"summary": "Barriers for holes were compared with 18 photoemission values from three groups, mostly of simple oxides on GaN. A change of insulator within one group's values was 0.63 eV off, against 1.03 eV for predicting no change, but among the metal oxides alone it was hardly better than predicting no change. Barriers for electrons failed the same check (1.6 eV off, no better than no change), and oxynitrides, the interface's own dipole and the other properties are unchecked.", "properties": {"barrier for holes": {"bar": "missed, with an error in a change of 0.63 eV, where 0.5 was allowed and predicting no change gives 1.03", "least_change_taken_as_resolved": "0.65 eV"}}, "failed": {"barrier for electrons": "an error in a change of 1.63 eV, against a bar of 0.50 and 1.60 for predicting no change"}}, "known_limit": "Against 12 measured cases on GaN and SiC, ten of this method's conduction edges were within about 0.8 eV, as often high as low. MgO's was about 3 eV too low, and that of an oxide of Al and Ti 1.5 eV too high. So a change in the barrier for electrons between insulators was no better than predicting none.", "caveats": ["By our own rule, a cell is partly crystallised if its cations' strongest Bragg peak is over half a perfect crystal's. Glassy ones have 0.15 to 0.4 of it, and some lie between.", "The hybrid's gaps of these glasses can miss those of real films by about 2 eV either way. Silica's is 9.9 eV against a measured 8.9 (Afanas'ev and Stesmans, 2000), and MgO's barriers on GaN are 2.3 eV for holes and 0.1 for electrons, against a measured 1.2 and 2.8 (Supardan and colleagues, 2019)."], "quench_ps": 14.1, "partly_crystallised": true, "density_g_cm3": 5.198, "optical_permittivity_zz": 3.779, "gap_ev": {"r2scan": 3.761, "hse06": 4.737, "dielectric_dependent_pbe0": 5.595, "dielectric_dependent_pbe0_with_vibrations": 5.461}, "cations": {"La": {"anions_around": 6.167, "median_bond_angstrom": 2.434}, "Y": {"anions_around": 5.893, "median_bond_angstrom": 2.274}}, "largest_force_left_ev_angstrom": 0.037, "structure_from_learned_potential": {"lattice_angstrom": [[11.761, 0.0, 0.0], [0.0, 11.761, 0.0], [0.0, 0.0, 11.761]], "sites_fractional": [["O", 0.4155, 0.6568, 0.4867], ["La", 0.6732, 0.0031, 0.1401], ["Y", 0.52, 0.0367, 0.4246], ["O", 0.0332, 0.882, 0.7175], ["La", 0.7533, 0.8379, 0.4112], ["O", 0.4367, 0.5692, 0.2393], ["Y", 0.3247, 0.3637, 0.82], ["La", 0.2685, 0.2112, 0.4504], ["O", 0.5419, 0.1184, 0.0216], ["Y", 0.5443, 0.6304, 0.6257], ["Y", 0.5233, 0.3365, 0.5953], ["O", 0.4329, 0.4312, 0.9526], ["O", 0.5855, 0.8818, 0.2972], ["O", 0.5907, 0.1358, 0.2749], ["O", 0.3191, 0.0251, 0.1037], ["Y", 0.3003, 0.5312, 0.3855], ["O", 0.2331, 0.5294, 0.8785], ["O", 0.7983, 0.8334, 0.8033], ["Y", 0.7391, 0.2501, 0.2891], ["O", 0.9471, 0.3638, 0.8492], ["O", 0.6855, 0.0036, 0.5149], ["Y", 0.7118, 0.7078, 0.9194], ["O", 0.9444, 0.0943, 0.6409], ["O", 0.1097, 0.0679, 0.3693], ["O", 0.1638, 0.3712, 0.4073], ["O", 0.7168, 0.3159, 0.9172], ["O", 0.7378, 0.0624, 0.7587], ["O", 0.2643, 0.2792, 0.132], ["O", 0.204, 0.5171, 0.2212], ["Y", 0.8413, 0.5456, 0.208], ["Y", 0.2238, 0.5668, 0.6861], ["Y", 0.3371, 0.4502, 0.1136], ["O", 0.9167, 0.4386, 0.3549], ["O", 0.6917, 0.595, 0.3359], ["O", 0.6066, 0.8438, 0.0332], ["O", 0.4156, 0.4964, 0.7043], ["Y", 0.4268, 0.1721, 0.1672], ["O", 0.3594, 0.0814, 0.3276], ["Y", 0.0386, 0.7119, 0.4293], ["Y", 0.3228, 0.7965, 0.5504], ["O", 0.4372, 0.9344, 0.5722], ["O", 0.9243, 0.6008, 0.5364], ["O", 0.6631, 0.3424, 0.4375], ["Y", 0.7852, 0.4079, 0.7563], ["La", 0.6321, 0.9039, 0.6916], ["O", 0.7086, 0.4101, 0.1864], ["Y", 0.6064, 0.1711, 0.8364], ["Y", 0.4238, 0.6212, 0.884], ["La", 0.1645, 0.1177, 0.0104], ["O", 0.072, 0.9508, 0.1496], ["Y", 0.0365, 0.4413, 0.521], ["Y", 0.9563, 0.0745, 0.2485], ["O", 0.5606, 0.7165, 0.7915], ["Y", 0.7764, 0.4959, 0.4809], ["O", 0.6731, 0.2661, 0.6816], ["O", 0.8382, 0.9244, 0.2314], ["Y", 0.3609, 0.0764, 0.7018], ["Y", 0.062, 0.983, 0.545], ["O", 0.804, 0.1561, 0.1386], ["O", 0.0277, 0.2054, 0.1303], ["O", 0.3445, 0.7549, 0.9787], ["O", 0.445, 0.1703, 0.5385], ["Y", 0.8914, 0.2655, 0.0065], ["La", 0.1711, 0.8049, 0.8545], ["O", 0.1765, 0.8449, 0.4458], ["O", 0.6583, 0.4905, 0.6259], ["La", 0.5735, 0.7097, 0.1807], ["O", 0.5077, 0.012, 0.7979], ["Y", 0.9058, 0.7225, 0.6868], ["La", 0.0186, 0.5448, 0.9177], ["Y", 0.9023, 0.9929, 0.797], ["La", 0.0575, 0.2379, 0.7364], ["La", 0.4305, 0.9332, 0.9627], ["Y", 0.6038, 0.4096, 0.0302], ["O", 0.6921, 0.7429, 0.5731], ["O", 0.9321, 0.8439, 0.5038], ["O", 0.9455, 0.4402, 0.0866], ["O", 0.9689, 0.6861, 0.2644], ["La", 0.0788, 0.3695, 0.2281], ["O", 0.1972, 0.1066, 0.6071], ["O", 0.582, 0.5939, 0.0061], ["Y", 0.9462, 0.803, 0.1281], ["O", 0.9792, 0.1232, 0.904], ["O", 0.4882, 0.3504, 0.1693], ["O", 0.8575, 0.1558, 0.3904], ["O", 0.2657, 0.9832, 0.8511], ["La", 0.2287, 0.9454, 0.2664], ["O", 0.8898, 0.3528, 0.6032], ["O", 0.2083, 0.2302, 0.8598], ["O", 0.3102, 0.7296, 0.7209], ["O", 0.025, 0.7381, 0.974], ["Y", 0.7887, 0.1647, 0.5703], ["O", 0.7883, 0.6916, 0.0974], ["O", 0.4472, 0.2417, 0.7561], ["Y", 0.5548, 0.4455, 0.315], ["O", 0.1658, 0.3884, 0.6606], ["O", 0.1674, 0.5956, 0.5042], ["O", 0.8282, 0.5879, 0.8193], ["O", 0.4164, 0.3946, 0.4349], ["O", 0.0644, 0.643, 0.7451]]}, "structure_after_r2scan": {"lattice_angstrom": [[11.746, -0.137, 0.092], [-0.137, 11.855, 0.067], [0.092, 0.067, 11.741]], "sites_fractional": [["O", 0.4132, 0.6478, 0.4911], ["La", 0.671, 0.003, 0.1435], ["Y", 0.5197, 0.0365, 0.4291], ["O", 0.0299, 0.8841, 0.7173], ["La", 0.7531, 0.8423, 0.415], ["O", 0.4416, 0.5655, 0.2429], ["Y", 0.324, 0.371, 0.8221], ["La", 0.271, 0.2093, 0.4542], ["O", 0.5426, 0.1159, 0.0223], ["Y", 0.5469, 0.6297, 0.6246], ["Y", 0.5281, 0.3307, 0.595], ["O", 0.4319, 0.4357, 0.9537], ["O", 0.5881, 0.8808, 0.2957], ["O", 0.5912, 0.136, 0.2742], ["O", 0.3197, 0.0261, 0.1048], ["Y", 0.3024, 0.5244, 0.3883], ["O", 0.2258, 0.5279, 0.8781], ["O", 0.7969, 0.834, 0.8015], ["Y", 0.7394, 0.251, 0.2854], ["O", 0.9482, 0.3651, 0.8466], ["O", 0.689, 0.0071, 0.5145], ["Y", 0.7111, 0.7094, 0.9187], ["O", 0.9437, 0.0933, 0.6385], ["O", 0.1054, 0.068, 0.3699], ["O", 0.1655, 0.3669, 0.407], ["O", 0.7158, 0.3177, 0.9169], ["O", 0.7355, 0.0613, 0.7629], ["O", 0.2661, 0.2779, 0.1236], ["O", 0.208, 0.5143, 0.2235], ["Y", 0.8451, 0.5455, 0.2078], ["Y", 0.2219, 0.5699, 0.6853], ["Y", 0.3411, 0.4493, 0.1169], ["O", 0.9197, 0.4403, 0.3527], ["O", 0.6952, 0.5898, 0.3384], ["O", 0.6078, 0.8444, 0.0322], ["O", 0.4113, 0.5076, 0.7122], ["Y", 0.4283, 0.1714, 0.166], ["O", 0.3603, 0.0832, 0.3301], ["Y", 0.0393, 0.7099, 0.4287], ["Y", 0.3266, 0.793, 0.5446], ["O", 0.4601, 0.9102, 0.5574], ["O", 0.9247, 0.5975, 0.5374], ["O", 0.6646, 0.3385, 0.4372], ["Y", 0.7862, 0.4075, 0.7553], ["La", 0.6246, 0.9059, 0.6921], ["O", 0.7084, 0.4124, 0.1839], ["Y", 0.6063, 0.1705, 0.8372], ["Y", 0.4218, 0.6234, 0.8838], ["La", 0.1659, 0.116, 0.0089], ["O", 0.0703, 0.9555, 0.1465], ["Y", 0.0384, 0.4413, 0.5182], ["Y", 0.9542, 0.0761, 0.247], ["O", 0.5601, 0.7181, 0.7904], ["Y", 0.7789, 0.4926, 0.4803], ["O", 0.6767, 0.264, 0.6809], ["O", 0.8374, 0.9249, 0.2312], ["Y", 0.3415, 0.0987, 0.7283], ["Y", 0.0619, 0.9801, 0.5464], ["O", 0.8044, 0.1561, 0.1379], ["O", 0.0282, 0.2061, 0.1268], ["O", 0.3392, 0.7559, 0.9721], ["O", 0.4423, 0.1642, 0.5479], ["Y", 0.8927, 0.2657, 0.0049], ["La", 0.1681, 0.8051, 0.852], ["O", 0.1778, 0.8455, 0.4462], ["O", 0.6562, 0.4876, 0.6247], ["La", 0.5827, 0.7078, 0.1832], ["O", 0.4961, 0.0182, 0.7955], ["Y", 0.9017, 0.7248, 0.6838], ["La", 0.0149, 0.5475, 0.9157], ["Y", 0.9, 0.9932, 0.7968], ["La", 0.0557, 0.2386, 0.7332], ["La", 0.4292, 0.9308, 0.9654], ["Y", 0.6044, 0.4134, 0.0282], ["O", 0.6987, 0.7435, 0.5782], ["O", 0.9341, 0.8391, 0.5041], ["O", 0.9468, 0.4388, 0.087], ["O", 0.9684, 0.69, 0.2645], ["La", 0.08, 0.3671, 0.2269], ["O", 0.1946, 0.104, 0.6096], ["O", 0.5795, 0.5962, 0.007], ["Y", 0.9449, 0.8058, 0.1286], ["O", 0.9787, 0.1261, 0.9014], ["O", 0.4893, 0.3496, 0.1698], ["O", 0.8585, 0.1615, 0.3861], ["O", 0.2586, 0.9839, 0.8646], ["La", 0.2234, 0.9508, 0.2692], ["O", 0.8912, 0.3502, 0.602], ["O", 0.2226, 0.2153, 0.839], ["O", 0.3049, 0.7348, 0.7173], ["O", 0.0204, 0.739, 0.9751], ["Y", 0.7915, 0.1666, 0.5676], ["O", 0.7866, 0.6903, 0.0993], ["O", 0.4521, 0.2544, 0.7621], ["Y", 0.5574, 0.4429, 0.3158], ["O", 0.1658, 0.3905, 0.6582], ["O", 0.1669, 0.5941, 0.5009], ["O", 0.8233, 0.5868, 0.82], ["O", 0.4183, 0.3898, 0.4389], ["O", 0.0617, 0.6449, 0.7422]]}, "run_times": ["r²SCAN and HSE06 on the channel's crystal in our DFT code (8 atoms): 8 s on 16 vCPUs (Intel Xeon).", "melt, quench and vibrations of the glass with PET-MAD, 6 runs (100 atoms): 832 to 2,597 s each on 4 vCPUs (AMD EPYC, Intel Xeon).", "r²SCAN relaxation of the glass in our DFT code, 6 runs (100 atoms): 227 to 1,230 s each on 16 vCPUs (AMD EPYC, Intel Xeon).", "levels of the glass in our DFT code, once with HSE06 and twice with dielectric-dependent PBE0, 6 runs (100 atoms): 257 to 432 s each on 16 vCPUs (AMD EPYC, Intel Xeon).", "melt and quench of the insulator on the channel with PET-MAD, 10 runs (270 atoms): 1,008 to 3,319 s each on 16 vCPUs (AMD EPYC).", "r²SCAN relaxation of the stack in our DFT code, 10 runs (366 atoms): 170 to 353 s each on 16 vCPUs (AMD EPYC, Intel Xeon)."]}